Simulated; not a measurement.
{"formula": "CaAu4In", "space_group": "Cmmm", "property": "orbital make-up of the electronic states", "method": {"name": "r²SCAN, with Löwdin's projections of the states", "program": "our DFT code", "known_error": "In our tests on 61 crystals, our DFT code and VASP agreed within 0.05 eV on a centre and 1 point on a share nine times in ten, but another choice of orbitals often changes a share by 10 to 60% of itself, and typically moves a centre by 0.1 eV, or by 0.3 for an early metal's d and 0.7 for a metal's p."}, "notes": ["Our DFT code projects the states on free atoms' orbitals, made orthogonal by Löwdin's method, and our own script averages over energy, so counts and shares are approximate.", "A shell's centre is the mean energy of the middle 80% of its filled states, over all its element's atoms, and its marks are the means around their 10% and 90% points. Its count includes its share of the bonds, so a formally empty shell has one too.", "Energies are from the Fermi level, and states are counted down to −12 eV, or −17 for In 5s and In 5p. A shell may have gaps between its marks, so its centre is a mean and needn't be a level. Weight in a distant band can pull a mark far out, and the centre too.", "Densities of states are of both spins, and are converged to about 5%, except beside narrow peaks and in dips. Those at the Fermi level are averaged over about 0.1 eV, so beside a steep edge they take in its tail.", "The empty d shell of Ca is projected on for the shares, and not for the counts.", "The d shell of Ca is wide enough to take in part of the neighbours' states, so its weight at the Fermi level can be too high.", "These states are calculated without spin–orbit coupling, which would split Au 5d and In 5p."], "caution": "Some of these results are doubtful; see the notes after them.", "structure": {"cell": {"a": 5.182, "b": 8.927, "c": 5.159}, "sites": [["Ca", "2a", 0, 0, 0], ["Au", "4i", 0, 0.3358, 0], ["Au", "4j", 0, 0.1715, 0.5], ["In", "2c", 0.5, 0, 0.5]], "relaxed_in": "r²SCAN", "starting_structure": "a calculated one from the Alexandria database"}, "values": {"filled_shells": {"Au 5d": {"electrons_per_atom": 9.8, "centre_eV": -4.5, "lower_mark_eV": -5.8, "upper_mark_eV": -3.1}, "In 5s": {"electrons_per_atom": 1.4, "centre_eV": -5.9, "lower_mark_eV": -8.4, "upper_mark_eV": -0.9}, "In 5p": {"electrons_per_atom": 2.5, "centre_eV": -3.63, "lower_mark_eV": -6.5, "upper_mark_eV": -0.6}}, "states_at_the_fermi_level_per_eV_per_atom": 0.31, "mean_states_per_eV_per_atom_in_ranges_from_the_fermi_level": {"−1.5 to 0 eV": 0.29, "−0.3 to 0 eV": 0.32, "0 to 0.3 eV": 0.32, "0 to 1.5 eV": 0.3}, "shares_at_the_fermi_level_percent": {"Ca 3d": 18, "In 5p": 17, "Au 5d": 12, "In 5s": 8, "the rest": 44}, "states_at_the_fermi_level_per_eV_per_atom_of_its_element": {"Ca 3d": 0.35, "Au 5d": 0.057, "In 5s": 0.16, "In 5p": 0.32}}, "ground_state": {"method": "r²SCAN", "program": "our DFT code", "energy_above_hull_meV_per_atom": 68, "magnetic_order": "none"}, "notes_on_the_results": {"notes": ["Within 1.5 eV of the Fermi level the density of states, per eV and atom and averaged over about 0.1 eV, is highest (0.35) at +1.35 eV. Within 1.5 eV of the Fermi level it is lowest (0.23) at +0.90 eV.", "The rest of the states lies in shells that aren't named, such as most elements' outer s, or in no orbital, as between the atoms. At the Fermi level it is so large that the named shells are a poor description. Most metals' empty p shells aren't projected on, so their neighbours' counts and shares take in part of that weight."]}, "run_times": {"this_property": ["Our DFT code, r²SCAN single point with density of states, 2 runs (6 atoms, 448 k-points, 2,925-point k-mesh for the density of states): 35 to 37 s each on 16 vCPUs (Intel Xeon).", "Of these, the runs added for the analysis of the shells (methods run: r²SCAN) used 9.3 vCPU-minutes.", "Of these, the runs added for the analysis of the Fermi level (methods run: r²SCAN) used 9.9 vCPU-minutes.", "A calculation may also rest on runs that weren't added for it."]}}